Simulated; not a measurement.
{"fragment": "Ti(N(CH3)2)Cp", "formula": "TiC7H11N", "abbreviations": {"Cp": "cyclopentadienyl, C5H5"}, "face": "TiSi(210)", "about": "Part of a network of reactions for the thermal atomic layer deposition of TiSi on itself. The slab was cut from the crystal at rev-vdW-DF2's lattice (a = 6.520, b = 3.632, c = 4.994 Å), and is 8.2 Å thick, with its lowest 56% of atoms held and Si outermost. In rev-vdW-DF2 it had the lowest surface energy of 38 endings of 9 low-index faces that aren't polar, each in its smallest cell, at chemical potentials midway between those of the film's equilibria with its two neighbouring solids. In rev-vdW-DF2's tests of this slab with Cl, CO and an adatom, a finer k-mesh than the energies' moved an energy of adsorption by up to 0.005 eV (0.3%), a wider cell (where the site was the same) by 0.006 eV (0.4%), and more held layers by 0.03 eV (1.6%), where the percentages are of those energies' mean size.", "method": "Plane-wave PAW DFT. rev-vdW-DF2 made the structures and vibrations, from starts that learned potentials proposed, and r²SCAN+rVV10, optB88-vdW and RPBE are single points on those structures. optB88-vdW is close kin to rev-vdW-DF2, so their agreement shows little, and RPBE has no dispersion, so it binds large fragments too weakly. A star marks what is adsorbed. Each fragment is alone in its cell on a clean face, where a film that grows is crowded and rough. Energies are electronic, with no zero-point energy unless they say so. The slab is Ti32Si32, with its lowest 36 atoms held, in a cell of 0.97 nm² by 25 Å, with a dipole correction. Its k-mesh is 2×2 shifted for structures and 3×3 shifted for energies, which are extrapolated from a Gaussian smearing of 0.2 eV. Each energy had a search for lower electronic states. rev-vdW-DF2's also tested for a magnet, and the other methods have spin only where it found one. Free molecules and solids were relaxed in rev-vdW-DF2 too, in cells and meshes of their own, and each method has one cutoff for them and the slab. Atoms count as bonded within 1.22 times the sum of their covalent radii plus 0.1 Å, and hollows of different stacking aren't told apart. Wavenumbers are with the slab held still, so by the reduced mass the stretch of a bond to one of its atoms is too low, by up to about half where that atom is much the lighter.", "search": "The learned potential PET-MAD relaxed 112 starts, which were made by docking it at random sites. It then tried 96 changes to the lowest. Another learned potential relaxed 144 more starts. DFT relaxed 5 of the proposed structures.", "known_errors": ["Against 9 binding energies of H, O and small molecules on Ru, Rh and Ir, derived from measurements, the mean absolute error was 0.33 eV (29% of the mean size) in rev-vdW-DF2, 0.49 (43%) in r²SCAN+rVV10, 0.33 (29%) in optB88-vdW and 0.29 (25%) in RPBE. In rev-vdW-DF2, all of them were too strong. RPBE's error is mostly that of NH₃ and two alkanes, which it binds too weakly or not at all. In rev-vdW-DF2, 7 differences between them of over 0.2 eV (0.61 on average) were 25% off, and 100% had the right sign. So rev-vdW-DF2 missed our pass mark (0.2 eV and 25%, with differences under 50% off and 85% right in sign). Trends between faces are barely tested. No measured case had a halogen, a precursor or a large ligand, or was on Mo or a compound.", "In all 26 whole reactions that were checked against tabulated enthalpies (of metal halides, carbonyls and RuO₄), all four methods put the way from the gaseous precursor to the film too far uphill, by a mean 1.6 to 1.9 eV a molecule (47% to 57% of the mean size). Their spread doesn't show this error, and how it's shared among the steps is unknown.", "A random 75 early fragments were searched again, about three times as hard and from another seed. In rev-vdW-DF2 that found a state over 0.1 eV lower (3% of a mean formation energy) in 6 of them, by at most 0.8 eV. The larger ones among them had had about 50 to 65 starts on PET-MAD, where later ones have 112."], "formation_energy_eV": {"reaction": "Ti(solid) + 7 CH4(g) + NH3(g) → Ti(N(CH3)2)(Cp)* + 10 H2(g)", "rev-vdW-DF2": 4.47, "r²SCAN+rVV10": 5.26, "optB88-vdW": 4.35, "RPBE": 7.11, "range": "2.76 eV, 52% of their mean size (0.91 eV without RPBE)", "signs": "agree"}, "in_rev-vdW-DF2": {"bonded": "Ti to 2 Si and 3 Ti; N to 1 Ti", "bonds_to_the_slab_Å": {"Ti1–Si(s)": [2.46, 2.68], "Ti1–Ti(s)": [2.88, 3.22, 3.38], "N6–Ti(s)": [2.18]}, "own_bonds_Å": {"Ti1–N6": 2.13, "C2–N6": 1.48, "N6–C7": 1.48, "Ti1–C11": 2.36, "Ti1–C13": 2.38, "C11–C13": 1.41, "Ti1–C15": 2.39, "C13–C15": 1.42, "Ti1–C17": 2.39, "C15–C17": 1.41, "Ti1–C19": 2.34, "C11–C19": 1.43, "C17–C19": 1.43}, "bader_charge_e": 0.18, "bader_charges_e": {"Ti1": 1.38, "C2": 0.29, "N6": -1.16, "C7": 0.3, "C11": -0.15, "C13": -0.13, "C15": -0.14, "C17": -0.14, "C19": -0.25}, "work_function_eV": {"clean": 4.59, "with_it": 3.65}, "d_band_centre_of_the_bonded_atoms_when_clean_eV": 1.03, "largest_move_of_a_slab_atom_Å": 0.26, "wavenumbers_cm-1": "47 72 89 95 113 134 151 188 190 240 260 269 299 313 342 371 416 506 591 595 775 781 812 822 843 881 889 933 956 998 1005 1033 1050 1059 1077 1109 1112 1183 1219 1335 1358 1375 1401 1407 1414 1419 1425 1435 1444 2861 2875 2885 2908 2927 2996 3010 3123 3130 3135 3154", "poses_and_their_eV_above_it_on_the_structures_mesh": [["Ti to 2 Si and 3 Ti; N to 1 Ti", 0.0], ["Ti to 2 Si and 2 Ti; N to 1 Ti; C to 1 Ti; H to 1 Ti", 0.0], ["Ti to 3 Si and 2 Ti; N to 1 Ti", 0.11], ["Ti to 1 Si and 2 Ti; N to 1 Ti", 0.26]], "structure_Å": "Ti1 0.00 0.00 1.53; C2 0.81 -2.79 2.65; H3 0.52 -2.56 3.69; H4 1.58 -3.59 2.68; H5 -0.07 -3.19 2.13; N6 1.35 -1.59 1.98; C7 2.52 -1.18 2.78; H8 3.36 -1.88 2.62; H9 2.87 -0.17 2.51; H10 2.28 -1.19 3.86; C11 0.25 1.75 3.09; H12 1.14 2.37 3.07; C13 0.05 0.57 3.85; H14 0.77 0.12 4.52; C15 -1.25 0.07 3.57; H16 -1.69 -0.84 3.97; C17 -1.87 0.96 2.66; H18 -2.88 0.87 2.26; C19 -0.94 1.99 2.33; H20 -1.19 2.95 1.84; Si(s) -0.23 0.16 -0.92; Ti(s) 2.05 1.32 -0.81; Ti(s) -0.78 2.53 -0.30; Ti(s) 1.47 -1.79 -0.19; Si(s) -1.21 -1.86 0.03"}, "run_times": ["a search for a fragment's poses with the learned potential PET-MAD (84 atoms): 781 s on 16 vCPUs (Intel Xeon).", "relaxations with a learned potential, and not DFT (84 atoms): 30 s on one shared H100.", "rev-vdW-DF2 relaxation of a slab, 6 runs (64 to 84 atoms): 52 to 404 s each on 16 vCPUs (AMD EPYC, Intel Xeon).", "rev-vdW-DF2 single point on a slab, with a search for lower electronic states, 4 runs (64 to 84 atoms): 60 to 613 s each on 16 vCPUs (AMD EPYC, Intel Xeon).", "r²SCAN+rVV10 single point on a slab, with a search for lower electronic states, 2 runs (64 to 84 atoms): 108 to 346 s each on 16 vCPUs (AMD EPYC, Intel Xeon).", "optB88-vdW single point on a slab, with a search for lower electronic states, 2 runs (64 to 84 atoms): 72 to 80 s each on 16 vCPUs (Intel Xeon).", "RPBE single point on a slab, with a search for lower electronic states, 2 runs (64 to 84 atoms): 32 to 92 s each on 16 vCPUs (Intel Xeon).", "rev-vdW-DF2 force constants of an adsorbate by finite differences in the DFT code, 4 runs (84 atoms): 332 to 488 s each on 16 vCPUs (AMD EPYC, Intel Xeon)."]}